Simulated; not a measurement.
{"material": "amorphous Tb₀.₇Hf₀.₃O₁N₀.₄₃ on 4H-SiC", "family": "amorphous insulators on GaN and silicon carbide", "design": {"channel": "4H-SiC", "host": "Tb", "guest": "Hf", "share": 0.3, "nitrogen": 0.3}, "what": "one cell of amorphous Tb₀.₇Hf₀.₃O₁N₀.₄₃", "formula": "Hf12Tb28N18O39", "method": "Quenched from the melt with the learned potential PET-MAD, which also gave the vibrations, and relaxed with its cell in r²SCAN (our DFT code). The gap with vibrations is from one snapshot, so its difference from the gap at rest is noisy. A gap is at Γ. It passes over one filled level for every 20 anions, and up to as many empty ones that are spread over fewer than ten atoms. The optical permittivity is from r²SCAN in VASP.", "check_against_measurements": {"summary": "Barriers for holes were compared with 18 photoemission values from three groups, mostly of simple oxides on GaN. A change of insulator within one group's values was 0.63 eV off, against 1.03 eV for predicting no change, but among the metal oxides alone it was hardly better than predicting no change. Barriers for electrons failed the same check (1.6 eV off, no better than no change), and oxynitrides, the interface's own dipole and the other properties are unchecked.", "properties": {"barrier for holes": {"bar": "missed, with an error in a change of 0.63 eV, where 0.5 was allowed and predicting no change gives 1.03", "least_change_taken_as_resolved": "0.65 eV"}}, "failed": {"barrier for electrons": "an error in a change of 1.63 eV, against a bar of 0.50 and 1.60 for predicting no change"}}, "known_limit": "Against 12 measured cases on GaN and SiC, ten of this method's conduction edges were within about 0.8 eV, as often high as low. MgO's was about 3 eV too low, and that of an oxide of Al and Ti 1.5 eV too high. So a change in the barrier for electrons between insulators was no better than predicting none. Where our DFT code holds a lanthanide's 4f shell in the core, it uses pslibrary's PAW files with an added f projector. That projector was set by agreement with VASP, so a repeat in VASP isn't wholly independent.", "caveats": ["The learned potential treated Tb as Y. DFT has Tb with its 4f shell in the core, so the edges leave out any 4f levels.", "By our own rule, a cell is partly crystallised if its cations' strongest Bragg peak is over half a perfect crystal's. Glassy ones have 0.15 to 0.4 of it, and some lie between.", "The hybrid's gaps of these glasses can miss those of real films by about 2 eV either way. Silica's is 9.9 eV against a measured 8.9 (Afanas'ev and Stesmans, 2000), and MgO's barriers on GaN are 2.3 eV for holes and 0.1 for electrons, against a measured 1.2 and 2.8 (Supardan and colleagues, 2019)."], "quench_ps": 13.8, "partly_crystallised": false, "density_g_cm3": 8.26, "optical_permittivity_zz": 4.627, "gap_ev": {"r2scan": 2.772, "hse06": 3.516, "dielectric_dependent_pbe0": 3.998, "dielectric_dependent_pbe0_with_vibrations": 3.883}, "cations": {"Hf": {"anions_around": 5.833, "median_bond_angstrom": 2.128}, "Tb": {"anions_around": 5.857, "median_bond_angstrom": 2.319}}, "largest_force_left_ev_angstrom": 0.054, "structure_from_learned_potential": {"lattice_angstrom": [[11.46, 0.0, 0.0], [0.0, 11.46, 0.0], [0.0, 0.0, 11.46]], "sites_fractional": [["Hf", 0.0441, 0.0115, 0.219], ["O", 0.8055, 0.9903, 0.6909], ["N", 0.8784, 0.3741, 0.0946], ["Tb", 0.7906, 0.3575, 0.515], ["Hf", 0.2677, 0.3527, 0.9674], ["Tb", 0.038, 0.4984, 0.0773], ["Tb", 0.2714, 0.2656, 0.2741], ["Tb", 0.0296, 0.8793, 0.4896], ["O", 0.7588, 0.8994, 0.9024], ["N", 0.4114, 0.1581, 0.1816], ["N", 0.669, 0.8564, 0.202], ["Tb", 0.7463, 0.527, 0.1249], ["N", 0.6788, 0.1966, 0.1381], ["Tb", 0.4079, 0.4816, 0.6588], ["N", 0.3822, 0.1136, 0.4402], ["Tb", 0.5061, 0.54, 0.9388], ["Tb", 0.5852, 0.0509, 0.2349], ["O", 0.1173, 0.8735, 0.3134], ["Hf", 0.5067, 0.808, 0.3579], ["Tb", 0.0216, 0.2187, 0.0357], ["N", 0.5193, 0.8686, 0.6889], ["O", 0.1642, 0.3257, 0.1204], ["Tb", 0.8023, 0.798, 0.0533], ["N", 0.0912, 0.0412, 0.5834], ["Tb", 0.5162, 0.2549, 0.4758], ["Hf", 0.0483, 0.7126, 0.2532], ["O", 0.4545, 0.6278, 0.5255], ["O", 0.0141, 0.9601, 0.8308], ["Tb", 0.0768, 0.4897, 0.4331], ["Hf", 0.3071, 0.9919, 0.3335], ["Hf", 0.8811, 0.8485, 0.7819], ["O", 0.1464, 0.675, 0.4164], ["Tb", 0.7417, 0.0494, 0.5144], ["O", 0.8639, 0.9374, 0.4012], ["Hf", 0.7847, 0.7848, 0.3287], ["Hf", 0.8066, 0.2759, 0.2342], ["O", 0.6082, 0.4223, 0.5409], ["Tb", 0.2788, 0.7064, 0.5409], ["O", 0.242, 0.8909, 0.9233], ["N", 0.4929, 0.6268, 0.7654], ["Tb", 0.4314, 0.211, 0.7874], ["O", 0.6765, 0.4273, 0.2675], ["O", 0.1247, 0.0293, 0.0682], ["O", 0.7481, 0.7269, 0.7102], ["O", 0.1137, 0.5352, 0.2507], ["Tb", 0.1866, 0.9631, 0.7442], ["Tb", 0.3078, 0.6106, 0.1607], ["O", 0.3982, 0.3999, 0.8408], ["O", 0.9144, 0.3614, 0.3757], ["N", 0.6747, 0.7082, 0.4498], ["O", 0.3911, 0.2971, 0.6179], ["O", 0.3802, 0.4476, 0.0796], ["Tb", 0.8516, 0.6568, 0.5693], ["O", 0.9505, 0.7534, 0.9197], ["Tb", 0.7329, 0.258, 0.9626], ["Hf", 0.454, 0.99, 0.5626], ["N", 0.287, 0.1842, 0.9165], ["N", 0.8708, 0.6652, 0.1958], ["O", 0.9319, 0.7147, 0.4104], ["O", 0.6283, 0.4135, 0.0085], ["N", 0.1408, 0.7054, 0.0959], ["O", 0.8681, 0.195, 0.5622], ["O", 0.0937, 0.2693, 0.6829], ["O", 0.4379, 0.3761, 0.337], ["O", 0.3423, 0.0628, 0.6857], ["Tb", 0.6303, 0.9887, 0.8047], ["O", 0.2204, 0.5221, 0.6123], ["Hf", 0.0858, 0.8429, 0.9971], ["Hf", 0.5836, 0.7149, 0.642], ["O", 0.9329, 0.4854, 0.5906], ["Tb", 0.0107, 0.1937, 0.4149], ["N", 0.1188, 0.4323, 0.9133], ["Tb", 0.9597, 0.1292, 0.7191], ["O", 0.4937, 0.9138, 0.9618], ["O", 0.6462, 0.6713, 0.0288], ["O", 0.401, 0.6883, 0.009], ["Tb", 0.5244, 0.3251, 0.161], ["O", 0.973, 0.7789, 0.6444], ["O", 0.1593, 0.3193, 0.4326], ["Tb", 0.2331, 0.1881, 0.567], ["O", 0.9655, 0.8734, 0.1321], ["O", 0.5978, 0.1643, 0.8648], ["N", 0.9377, 0.1527, 0.2248], ["Tb", 0.3341, 0.0387, 0.0369], ["N", 0.1635, 0.1031, 0.3186], ["N", 0.4773, 0.6658, 0.2482], ["Hf", 0.5225, 0.7918, 0.1017], ["N", 0.4268, 0.9093, 0.2169], ["N", 0.365, 0.8654, 0.4544], ["Tb", 0.084, 0.4446, 0.7258], ["O", 0.2531, 0.7971, 0.7003], ["O", 0.6962, 0.2084, 0.3957], ["Tb", 0.3926, 0.7907, 0.8372], ["O", 0.591, 0.9611, 0.4232], ["O", 0.9029, 0.2015, 0.8898], ["Tb", 0.5555, 0.5344, 0.3827], ["O", 0.5803, 0.1106, 0.6153]]}, "structure_after_r2scan": {"lattice_angstrom": [[11.223, -0.165, 0.014], [-0.165, 11.629, -0.165], [0.014, -0.165, 11.508]], "sites_fractional": [["Hf", 0.0222, 0.0186, 0.2429], ["O", 0.807, 0.0011, 0.696], ["N", 0.8645, 0.3848, 0.1011], ["Tb", 0.7816, 0.387, 0.5112], ["Hf", 0.267, 0.3489, 0.9543], ["Tb", 0.0435, 0.4706, 0.0859], ["Tb", 0.2562, 0.2607, 0.2629], ["Tb", 0.0509, 0.9163, 0.4908], ["O", 0.7637, 0.9038, 0.9108], ["N", 0.4063, 0.1432, 0.188], ["N", 0.6725, 0.8529, 0.1975], ["Tb", 0.736, 0.5201, 0.14], ["N", 0.6791, 0.1911, 0.1313], ["Tb", 0.4108, 0.4756, 0.6495], ["N", 0.3875, 0.0945, 0.4397], ["Tb", 0.5118, 0.5338, 0.9332], ["Tb", 0.5938, 0.0477, 0.2359], ["O", 0.1318, 0.8728, 0.315], ["Hf", 0.4836, 0.806, 0.3487], ["Tb", 0.0507, 0.1619, 0.0036], ["N", 0.5237, 0.8582, 0.6839], ["O", 0.1565, 0.3128, 0.1025], ["Tb", 0.8091, 0.7939, 0.0518], ["N", 0.0915, 0.0617, 0.6113], ["Tb", 0.5155, 0.2439, 0.4656], ["Hf", 0.0443, 0.7172, 0.2642], ["O", 0.4439, 0.6312, 0.5224], ["O", 0.0103, 0.0049, 0.8544], ["Tb", 0.0785, 0.4793, 0.436], ["Hf", 0.2983, 0.9904, 0.3212], ["Hf", 0.8927, 0.8722, 0.789], ["O", 0.0817, 0.6783, 0.4469], ["Tb", 0.7422, 0.0501, 0.5122], ["O", 0.92, 0.0332, 0.4009], ["Hf", 0.7607, 0.7566, 0.3247], ["Hf", 0.8185, 0.2671, 0.2236], ["O", 0.5877, 0.4179, 0.5429], ["Tb", 0.2609, 0.7053, 0.5429], ["O", 0.2448, 0.8814, 0.9254], ["N", 0.508, 0.619, 0.7594], ["Tb", 0.4337, 0.2035, 0.7771], ["O", 0.6722, 0.4134, 0.282], ["O", 0.1502, 0.0086, 0.1006], ["O", 0.768, 0.746, 0.7031], ["O", 0.1303, 0.5373, 0.2609], ["Tb", 0.1818, 0.969, 0.7571], ["Tb", 0.3078, 0.598, 0.1537], ["O", 0.4013, 0.391, 0.8327], ["O", 0.9144, 0.3555, 0.3747], ["N", 0.6921, 0.664, 0.4614], ["O", 0.3904, 0.2887, 0.614], ["O", 0.3778, 0.4346, 0.0746], ["Tb", 0.8859, 0.6874, 0.5617], ["O", 0.9661, 0.7759, 0.9198], ["Tb", 0.7376, 0.2616, 0.9624], ["Hf", 0.4508, 0.9765, 0.5628], ["N", 0.2692, 0.1722, 0.9091], ["N", 0.8669, 0.658, 0.218], ["O", 0.896, 0.812, 0.4152], ["O", 0.6244, 0.4079, 0.0117], ["N", 0.1402, 0.7012, 0.1112], ["O", 0.8356, 0.2198, 0.5719], ["O", 0.0675, 0.2937, 0.6361], ["O", 0.4283, 0.3635, 0.3323], ["O", 0.3438, 0.0533, 0.6836], ["Tb", 0.6313, 0.9826, 0.8071], ["O", 0.2144, 0.5222, 0.606], ["Hf", 0.1005, 0.839, 0.0228], ["Hf", 0.5972, 0.7089, 0.6364], ["O", 0.926, 0.5034, 0.5867], ["Tb", 0.0035, 0.2058, 0.4497], ["N", 0.1326, 0.4461, 0.908], ["Tb", 0.9486, 0.1502, 0.719], ["O", 0.4987, 0.9037, 0.9584], ["O", 0.6529, 0.6652, 0.0265], ["O", 0.4021, 0.6779, 0.0025], ["Tb", 0.5213, 0.3129, 0.1613], ["O", 0.0013, 0.8212, 0.655], ["O", 0.1731, 0.3224, 0.4252], ["Tb", 0.2384, 0.1806, 0.5511], ["O", 0.9674, 0.8664, 0.1524], ["O", 0.5956, 0.1584, 0.8658], ["N", 0.947, 0.154, 0.1759], ["Tb", 0.3444, 0.0309, 0.0314], ["N", 0.1549, 0.1019, 0.3464], ["N", 0.4828, 0.6563, 0.2436], ["Hf", 0.5267, 0.7869, 0.0946], ["N", 0.4246, 0.8976, 0.2108], ["N", 0.3448, 0.8602, 0.4459], ["Tb", 0.0753, 0.4542, 0.7233], ["O", 0.2565, 0.8026, 0.6979], ["O", 0.681, 0.1731, 0.3757], ["Tb", 0.3943, 0.7801, 0.831], ["O", 0.5991, 0.9249, 0.4309], ["O", 0.9163, 0.2311, 0.887], ["Tb", 0.5423, 0.5282, 0.3844], ["O", 0.5765, 0.1029, 0.6104]]}, "run_times": ["r²SCAN and HSE06 on the channel's crystal in our DFT code (8 atoms): 8 s on 16 vCPUs (Intel Xeon).", "melt, quench and vibrations of the glass with PET-MAD, 6 runs (97 atoms): 1,606 to 2,038 s each on 4 vCPUs (AMD EPYC).", "r²SCAN relaxation of the glass in our DFT code, 6 runs (97 atoms): 397 to 690 s each on 16 vCPUs (AMD EPYC, Intel Xeon).", "levels of the glass in our DFT code, once with HSE06 and twice with dielectric-dependent PBE0, 6 runs (97 atoms): 275 to 906 s each on 16 vCPUs (AMD EPYC, Intel Xeon).", "melt and quench of the insulator on the channel with PET-MAD, 10 runs (276 atoms): 806 to 1,476 s each on 16 vCPUs (AMD EPYC, Intel Xeon).", "r²SCAN relaxation of the stack in our DFT code, 10 runs (372 atoms): 258 to 613 s each on 16 vCPUs (AMD EPYC, Intel Xeon)."]}